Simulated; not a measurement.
{"formula": "Ba3MgO", "space_group": "Pm-3m", "property": "relaxed structure and formation energy", "method": {"name": "r²SCAN+rVV10", "program": "dft", "known_error": "On compounds with a large volume per atom in our tests, it missed measured formation enthalpies by 0.06 eV per atom and volumes by 1.7% on average. Its competing phases and elements may have used one too. Put on one zero, their energies agreed within 0.13 meV per atom in nine of ten, but about one magnetic run in fifty ended in another state."}, "notes": ["A learned potential took the relaxation's first steps, and DFT finished it. No distortion of lower symmetry was looked for, except any that an order of spins or orbitals brings, so the crystal may be unstable against one.", "The hull is built from a list of measured and predicted phases of these elements, in the same method. Most of those were relaxed by a learned potential and then loosely by DFT, which in a few left the potential's cell as it was.", "The states at the Fermi level are averaged over about 0.1 eV.", "The formation energy is relative to bcc Ba, hcp Mg and O₂ molecules.", "Our list of phases has no other structure of this formula, so none was compared."], "caution": "Some of these results are doubtful; see the notes after them.", "structure": {"cell": {"a": 5.569}, "sites": [["Ba", "3c", 0, 0.5, 0.5], ["Mg", "1a", 0, 0, 0], ["O", "1b", 0.5, 0.5, 0.5]], "relaxed_in": "r²SCAN+rVV10", "before_relaxation": {"source": "a calculated one from the Alexandria database", "space_group": "Pm-3m", "cell": {"a": 5.638}, "sites": [["Ba", "3c", 0, 0.5, 0.5], ["Mg", "1a", 0, 0, 0], ["O", "1b", 0.5, 0.5, 0.5]]}}, "values": {"formation_energy_eV_per_atom": -1.16, "energy_above_hull_meV_per_atom": 51, "cohesive_energy_eV_per_atom": 3.43, "band_gap_eV": 0.0, "states_at_fermi_level_per_eV_per_atom": 0.45, "unenhanced_sommerfeld_coefficient_mJ_per_K2_per_mol_of_atoms": 1.06, "density_g_per_cm3": 4.35, "volume_Å3_per_atom": 34.54, "magnetic_order": "antiferromagnetic", "kind_of_order_is_decided_in_this_method": true, "net_moment_μB_per_formula_unit": 0.0, "dimensions_of_bonding": 3, "is_polar": false, "nearest_neighbours_Å": {"Ba–O": 2.78, "Ba–Mg": 3.94}, "neighbours": {"Ba": "2 O at 2.78 Å (180° apart), 8 Ba at 3.94 Å and 4 Mg at 3.94 Å", "Mg": "12 Ba at 3.94 Å [cuboctahedron]", "O": "6 Ba at 2.78 Å [OBa₆ octahedron]"}, "lowest_mixture_of_other_formulas": [{"formula": "Ba", "share_of_atoms": 0.6}, {"formula": "MgO", "space_group": "Fm-3m", "share_of_atoms": 0.4, "formation_energy_eV_per_atom": -3.026, "structure_is_from": "the Materials Project"}], "energy_above_that_mixture_meV_per_atom": 51}, "notes_on_the_results": {"notes": ["The relaxed crystal is itself among the listed phases, one from Alexandria.", "Only some starts reach its moments, and DFT often gives such a metal moments that the real one lacks, so this one's may not be real.", "In its magnetic order, a distortion strains the crystal by up to 1.4%, which is averaged out in the structure that is given."]}, "run_times": {"relaxation_and_ground_state": ["The learned potential PET-MAD, first guess at the structure, which DFT may not use (5 atoms): 13 s on 4 vCPUs (AMD EPYC).", "r²SCAN+rVV10 single point, 9 runs: from 6 s (5 atoms, 256 k-points, light settings) to 18 s (10 atoms, 128 k-points, spin-polarised, light settings) on 4 vCPUs (AMD EPYC), summing to 95 s.", "r²SCAN+rVV10 single point (10 atoms, 432 k-points, spin-polarised): 17 s on 16 vCPUs (AMD EPYC).", "r²SCAN+rVV10 relaxation, 3 runs (spin-polarised): from 7 s (5 atoms, 256 k-points, 4 steps) to 16 s (10 atoms, 128 k-points, 5 steps) on 16 vCPUs (AMD EPYC), summing to 34 s.", "r²SCAN+rVV10 single point with band energies (10 atoms, 432 k-points, bands at 72 k-points, spin-polarised): 25 s on 16 vCPUs (AMD EPYC).", "Together these used 27 vCPU-minutes."]}}